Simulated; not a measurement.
{"formula": "CaCu2F6", "space_group": "I4/mmm", "property": "band gap", "method": {"name": "HSE06, without phonons or spin–orbit coupling", "program": "dft", "known_error": "In our tests on 44 magnetic insulators of 3d metals, HSE06 missed the measured gap, mostly an edge of absorption, by 0.7 eV on average, and was usually too wide."}, "notes": ["Whether the gap is direct is judged in the zone of the magnetic cell, which is twice as large as the crystal's primitive cell and folds its bands.", "Excitations within a partly filled d shell can absorb light far below this gap.", "The remaining notes are on the crystal's structure and ground state.", "r²SCAN can choose the wrong magnetic order, or give one to a crystal that really has none."], "structure": {"cell": {"a": 4.224, "c": 12.335}, "sites": [["Ca", "2a", 0, 0, 0], ["Cu", "4d", 0, 0.5, 0.25], ["F", "4e", 0, 0, 0.2411], ["F", "8g", 0, 0.5, 0.101]], "relaxed_in": "r²SCAN", "starting_structure": "a calculated one from the Alexandria database"}, "values": {"band_gap_eV": 4.05, "gap_type": "direct", "least_direct_gap_eV": 4.05, "sizes_of_the_largest_moments_within_atomic_spheres_μB": {"Cu": 0.79}}, "ground_state": {"method": "r²SCAN", "program": "dft", "energy_above_hull_meV_per_atom": 82, "band_gap_eV": 1.01, "magnetic_order": "antiferromagnetic"}, "notes_on_the_results": {"notes": ["The remaining notes are on the crystal's structure and ground state.", "Another structure of this formula, one from Alexandria in space group C2/m, lies 33 meV per atom below the crystal."]}, "run_times": {"this_property": ["HSE06 single point with band energies (18 atoms, 36 k-points, bands at 3 k-points, spin-polarised): 33 s on 16 vCPUs (AMD EPYC)."]}}